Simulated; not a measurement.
{"formula": "CaMg2As2", "space_group": "P-3m1", "property": "lattice thermal conductivity", "of": {"temperature_K": 300}, "method": {"name": "the phonons' Boltzmann equation with three-phonon, four-phonon and isotope scattering, and wave-like tunnelling between branches, on forces from r²SCAN", "program": "The DFT code, phono3py 4.13 and FourPhonon 1.3, with our own scripts for the force constants", "known_error": "In our test of r²SCAN near 300 K on 44 crystals that are bonded in three dimensions, it lay typically 13% above single crystals' measured values and 50% above polycrystals', and one in ten was off by a factor of 2."}, "notes": ["The conductivity is a mean over directions, for the perfect lattice as it is at 0 K, whether or not that survives to this temperature.", "The force constants were fitted to the forces in 114 randomly displaced supercells, with Born charges found by perturbation theory with r²SCAN.", "The strongest bonds set the cubic forces' share, which says little of a loosely held atom.", "The carriers' medians are weighted by the heat that each mode carries, and that of the free path needn't be the product of the other two. These medians follow whichever modes still carry the heat, so more scattering can raise them.", "Branches are counted from the lowest at each wavevector.", "The phonons' mesh has 2,601 wavevectors, and a listed mode's share of the heat is that of all its equivalent wavevectors together. The modes nearest Γ also stand for the longer waves that the mesh misses, so their shares, and those of the lowest frequencies, depend on the mesh.", "Tunnelling between branches is in the conductivity, and is left out of the shares of the heat and of the medians.", "The grains' walls are taken to scatter every phonon. The values by axis within one grain have the bulk crystal's tunnelling.", "Wavevectors q are in the reciprocal axes of the conventional cell.", "The remaining notes are on the crystal's structure and ground state.", "The gap in r²SCAN is typically 20 to 30% too narrow, by our tests."], "structure": {"cell": {"a": 4.347, "c": 7.117}, "sites": [["Ca", "1a", 0, 0, 0], ["Mg", "2d", "1/3", "2/3", 0.3662], ["As", "2d", "1/3", "2/3", 0.7492]], "relaxed_in": "r²SCAN", "starting_structure": "a measured one from the Crystallography Open Database"}, "values": {"conductivity_W_per_m_K": 6.9, "conductivity_by_axis_W_per_m_K": {"a": 7.3, "b": 7.3, "c": 6.0}, "isotopically_pure_conductivity_W_per_m_K": 7.0, "conductivity_in_100_nm_grains_W_per_m_K": 4.8, "conductivity_by_axis_within_one_100_nm_grain_W_per_m_K": {"a": 5.2, "b": 5.2, "c": 3.9}, "frequency_below_which_heat_is_carried_in_100_nm_grains_cm-1": {"50%": 96, "90%": 151}, "percent_of_heat_by_the_lowest_three_branches_in_100_nm_grains": 71, "lattice_thermal_diffusivity_mm2_per_s": 4.2, "isochoric_heat_capacity_MJ_per_m3_K": 1.65, "heat_carriers": {"median_free_path_nm": 26, "median_speed_km_per_s": 2.9, "median_lifetime_ps": 9.5, "percent_of_heat_capacity_that_carries_half_the_heat": 2.4}, "frequency_below_which_heat_is_carried_cm-1": {"50%": 81, "90%": 140}, "percent_of_heat_by_frequency_cm-1": {"0 to 20": 3, "20 to 40": 17, "40 to 60": 14, "60 to 80": 14, "80 to 100": 17, "100 to 120": 16, "120 to 140": 9, "140 to 160": 4, "160 to 180": 1, "over 180": 4}, "percent_of_heat_by_branch": {"1": 25, "2": 24, "3": 29, "4": 8, "5": 6, "6": 2, "7 to 15": 6}, "modes_that_carry_the_most_heat": [{"branch": 3, "at": "q = (1/17, 0, 0)", "equivalent_wavevectors": 6, "frequency_cm-1": 30, "speed_km_per_s": 5.6, "lifetime_ps": 40, "percent_of_heat": 2.8}, {"branch": 1, "at": "q = (1/17, 0, 1/9)", "equivalent_wavevectors": 6, "frequency_cm-1": 25, "speed_km_per_s": 3.2, "lifetime_ps": 120, "percent_of_heat": 2.5}, {"branch": 2, "at": "q = (1/17, 0, 1/9)", "equivalent_wavevectors": 6, "frequency_cm-1": 25, "speed_km_per_s": 3.4, "lifetime_ps": 110, "percent_of_heat": 2.3}, {"branch": 3, "at": "q = (0, 1/17, 1/9)", "equivalent_wavevectors": 6, "frequency_cm-1": 41, "speed_km_per_s": 5.4, "lifetime_ps": 35, "percent_of_heat": 2.0}, {"branch": 3, "at": "q = (0, 0, 1/9)", "equivalent_wavevectors": 2, "frequency_cm-1": 27, "speed_km_per_s": 5.2, "lifetime_ps": 86, "percent_of_heat": 1.9}, {"branch": 1, "at": "q = (1/17, 0, 0)", "equivalent_wavevectors": 6, "frequency_cm-1": 17, "speed_km_per_s": 3.3, "lifetime_ps": 69, "percent_of_heat": 1.6}, {"branch": 1, "at": "q = (0, 1/17, 1/9)", "equivalent_wavevectors": 6, "frequency_cm-1": 25, "speed_km_per_s": 3.3, "lifetime_ps": 71, "percent_of_heat": 1.5}, {"branch": 1, "at": "q = (2/17, 0, 1/9)", "equivalent_wavevectors": 6, "frequency_cm-1": 38, "speed_km_per_s": 3.0, "lifetime_ps": 87, "percent_of_heat": 1.1}], "heat_capacity_weighted_anharmonic_linewidth_percent_of_frequency": 1.0, "cubic_forces_at_classical_thermal_displacements_percent_of_harmonic": 18, "four_phonon_percent_of_heat_carrying_phonons_scattering": 7, "tunnelling_percent_of_conductivity": 1}, "ground_state": {"method": "r²SCAN", "program": "dft", "energy_above_hull_meV_per_atom": 0, "magnetic_order": "none"}, "notes_on_the_results": {"notes": ["The conductivity would be 9% higher without four-phonon scattering, and 1% lower in the relaxation-time approximation.", "Our own correction for the longest sound waves, which phono3py's mesh samples poorly, gives 7% of the conductivity.", "By the fitted force constants, the lowest optical mode at Γ is 114 cm⁻¹, moving the atoms mostly perpendicular to c, with 86% of its kinetic energy on As and 14% on Mg; and the lowest mode of the waves that double the cell, at A, is 72 cm⁻¹, moving the atoms mostly perpendicular to c, with 75% of its kinetic energy on As and 25% on Mg.", "A separate calculation of its harmonic spectrum, by frozen waves, found no imaginary mode at its own wavevectors."]}, "run_times": {"this_property": ["Drawing of randomly displaced supercells: 1 s on 4 vCPUs (Intel Xeon).", "r²SCAN single point, 106 runs: from 9 s (20 atoms, 2×2×2 k-mesh) to 33 s (30 atoms, 12 k-points) on 4 vCPUs (AMD EPYC), summing to 35 min.", "r²SCAN single point, 12 runs (30 atoms): from 11 s (16 k-points) to 20 s (3×3×3 k-mesh) on 16 vCPUs (AMD EPYC), summing to 2.9 min.", "r²SCAN DFPT permittivity and Born charges with their ground state (5 atoms, 144 k-points, further k-points of its own for the field's response): 34 s on 4 vCPUs (AMD EPYC 9R45).", "phono3py and FourPhonon, phonon Boltzmann transport with three-phonon scattering and randomly sampled four-phonon processes, after a fit of force constants to given forces (5 atoms, 2,601 three-phonon q-points): 3.0 min on 16 vCPUs (AMD EPYC).", "Together these used 4.0 vCPU-hours."]}}